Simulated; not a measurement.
{"formula": "MgNiO3", "space_group": "Pnma", "property": "refractive index and optical absorption", "method": {"name": "r²SCAN+U by independent particles, moved to HSE06's gap, without excitons, local fields, phonons or spin–orbit coupling", "program": "dft"}, "notes": ["The onsets share the error of HSE06's gap. In our tests on eight compounds of Cr, Fe, Co or Ni without moments, HSE06's gap was always wider than the measured one, by 0.5 to 2.3 eV, about as much as it lay above plain r²SCAN's.", "Coordinates of k are in the reciprocal axes of the conventional cell.", "The remaining notes are on the crystal's structure and ground state.", "In a compound of low-spin Fe, Co or Ni without moments, the gap in r²SCAN+U can be too wide as well as too narrow."], "caution": "Some of these results are doubtful; see the notes after them.", "values": {"refractive_index_at_long_wavelengths": 3.51, "electronic_permittivity": 12.3, "refractive_index_at_589_nm": 3.97, "refractive_index_at_589_nm_by_polarisation": {"along a": 4.6, "along b": 3.48, "along c": 3.76}, "birefringence_at_long_wavelengths": 0.428, "birefringence_at_589_nm": 1.122, "abbe_number": null, "onset_of_direct_absorption_at_1_per_μm_eV": 1.22, "onset_above_band_gap_eV": 0.11, "onset_of_direct_absorption_at_10_per_μm_eV": 1.53, "direct_absorption_at_589_nm_per_μm": 43, "efficiency_of_an_ideal_solar_cell_0.5_μm_thick_by_direct_absorption_percent": 29.1}, "structure": {"cell": {"a": 5.105, "b": 7.073, "c": 4.861}, "sites": [["Mg", "4c", 0.0731, 0.25, 0.4749], ["Ni", "4a", 0, 0, 0], ["O", "4c", 0.4451, 0.25, 0.6305], ["O", "8d", 0.1981, 0.5681, 0.6912]], "relaxed_in": "r²SCAN+U (U = 2.4 eV on Ni)", "starting_structure": "a guess, made by putting other elements into a known structure and scaling its cell"}, "ground_state": {"method": "r²SCAN+U", "program": "dft", "energy_above_hull_meV_per_atom": 172, "magnetic_order": "none"}, "notes_on_the_results": {"notes": ["The shift to HSE06's gap, of 0.77 eV, is probably set by d or f levels. It would then be false for the other transitions, and this spectrum far from the real one.", "Every transition is moved up by 0.77 eV, which makes the least direct gap 1.20 eV, as in HSE06. The band gap in HSE06 is 1.11 eV, and without phonons nothing is absorbed between the two.", "The transition across r²SCAN+U's least direct gap, at the zone-boundary point k = (0.5, 0, 0.5), is forbidden or nearly so: its Kane energy 2|p|²/m is under 0.01 eV. No transition at that point up to 3.0 eV higher has a mean Kane energy of 1 eV.", "Some polarisation reaches 1 per μm at 1.20 eV, and at 1.60 eV all of them do, a spread of 0.39 eV. By axis, it is first reached at 1.53 eV along a, 1.20 eV along b and 1.60 eV along c.", "Up to 8 eV, the mean ε₂, smoothed by 0.1 eV, has peaks of 15 at 2.1 eV, 15 at 3.2 eV and 7.5 at 5.2 eV.", "Light of 589 nm lies above the direct gap, so the index there is the real part of a complex one, which we haven't tested and which can change fast with the wavelength. The mean index doesn't rise from 656 nm to 486, where it is 4.43 and 3.25, so it has no Abbe number.", "Sunlight (AM1.5G) offers 44.0 mA/cm² above the band gap of 1.11 eV, of which a film 500 nm thick on a mirror, with no reflection at its front, absorbs 38.9 by direct transitions. With only the radiative loss of a perfect absorber with that gap, a film's efficiency would be 29.1%. That is as uncertain as the absorption near the edge.", "The shift exceeds the gap that it corrects, so the strength of the absorption near the edge is uncertain.", "If this gap lies between the filled and the empty d levels of Ni, HSE06 may overstate it, since in pyrite it sets such levels over 1 eV farther apart than GW does (Zhang and Jiang, 2021, Front. Chem. 9, 747972). The onsets would then be too high, and the index too low.", "The remaining notes are on the crystal's structure and ground state.", "Another structure of this formula, one built by analogy with a form of MgMnO₃, in space group R-3, lies 94 meV per atom below the crystal."], "on_the_method": {"known_error": "In our test on pyrite, in which so large a shift was set by d levels, this method put the edge of absorption over 1 eV too high."}}, "run_times": {"this_property": ["HSE06 single point with band energies (20 atoms, 96 k-points, bands at 9 k-points): 69 s on 16 vCPUs (Intel Xeon).", "r²SCAN+U single point with independent-particle optics (20 atoms, 216 k-points, 158 bands, k·p interpolation between the k-points): 1.8 min on 4 vCPUs (AMD EPYC).", "r²SCAN+U single point with independent-particle optics (20 atoms, 216 k-points, 1 k-point for the optics, 43 empty bands): 43 s on 4 vCPUs (AMD EPYC).", "Together these used 28 vCPU-minutes."]}}